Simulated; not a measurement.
{"formula": "Bi2MnSnO6", "space_group": "R3", "property": "refractive index and optical absorption", "method": {"name": "r²SCAN+U by independent particles, moved to HSE06's gap, without excitons, local fields, phonons or spin–orbit coupling", "program": "dft", "known_error": "We have no test on magnets, and in our tests on 54 other crystals with direct gaps over 1.2 eV, it missed the refractive index measured below the gap by 3% on average."}, "notes": ["In a magnet one shift for all transitions is crude, and those within an ion's own shell, which colour many such crystals, are missing. If p, d or f levels of Bi form a band edge, spin–orbit coupling mixes them, which can brighten a weak or forbidden transition, though not one that parity forbids, and can shrink the spread between polarisations.", "Spin–orbit coupling, which is left out, narrows the band gap by an estimated 0.39 eV, and may move the onsets by as much. A solar cell's efficiency could be far from this one.", "The onsets share the error of HSE06's gap. In our tests on 44 magnetic insulators of 3d metals, HSE06 missed the measured gap, mostly an edge of absorption, by 0.7 eV on average, and was usually too wide.", "The remaining notes are on the crystal's structure and ground state.", "In our tests on oxides, the gap in r²SCAN with a U missed measured ones by 0.5 eV on average, and was about as often too wide as too narrow.", "With spin–orbit coupling a gap in r²SCAN+U is usually too narrow, so it needn't be nearer the real one than the gap without.", "r²SCAN+U can choose the wrong magnetic order, or give one to a crystal that really has none."], "caution": "Some of these results are doubtful; see the notes after them.", "structure": {"cell": {"a": 5.786, "c": 14.419}, "sites": [["Bi", "3a", 0, 0, 0], ["Bi", "3a", 0, 0, 0.4983], ["Mn", "3a", 0, 0, 0.2215], ["Sn", "3a", 0, 0, 0.7122], ["O", "9b", 0.095, 0.3506, 0.7767], ["O", "9b", 0.0969, 0.7238, 0.2787]], "relaxed_in": "r²SCAN+U (U = 1.7 eV on Mn)", "starting_structure": "a calculated one from the Alexandria database"}, "values": {"refractive_index_at_long_wavelengths": 2.26, "electronic_permittivity": 5.11, "refractive_index_at_589_nm": 2.35, "refractive_index_at_589_nm_by_polarisation": {"across c": 2.37, "along c": 2.31}, "birefringence_at_long_wavelengths": 0.048, "birefringence_at_589_nm": 0.063, "abbe_number": 19, "onset_of_direct_absorption_at_1_per_μm_eV": 3.63, "onset_above_band_gap_eV": 0.32, "onset_of_direct_absorption_at_10_per_μm_eV": 3.96, "direct_absorption_at_589_nm_per_μm": 0, "efficiency_of_an_ideal_solar_cell_0.5_μm_thick_by_direct_absorption_percent": 0.9}, "ground_state": {"method": "r²SCAN+U", "program": "dft", "energy_above_hull_meV_per_atom": 38, "magnetic_order": "antiferromagnetic"}, "notes_on_the_results": {"notes": ["Every transition is moved up by 0.78 eV, which makes the least direct gap 3.36 eV, as in HSE06. The band gap in HSE06 is 3.31 eV, and without phonons nothing is absorbed between the two.", "The transition across r²SCAN+U's least direct gap is weak: its Kane energy 2|p|²/m is 0.02 eV, as a mean over polarisations. The first transition at that point whose mean Kane energy is 1 eV or more lies 1.40 eV higher.", "Some polarisation reaches 1 per μm at 3.57 eV, and at 3.71 eV all of them do, a spread of 0.14 eV. By axis, it is first reached at 3.61 eV across c and 3.69 eV along c.", "Up to 10 eV, the mean ε₂, smoothed, has peaks of 1.6 at 4.1 eV, 5.4 at 5.1 eV and 7.2 at 7.2 eV.", "The order of its spins splits polarisations that the given structure makes alike, so the spread of the onsets is unsure, and the birefringence may owe something to that order."]}, "run_times": {"this_property": ["HSE06 single point with band energies (20 atoms, 24 k-points, bands at 6 k-points, spin-polarised): 87 s on 16 vCPUs (AMD EPYC).", "r²SCAN+U single point with independent-particle optics, 2 runs (20 atoms, 162 k-points, spin-polarised): 2.1 min (1 k-point for the optics, 42 empty bands) and 34 min (70 empty bands) on 16 vCPUs (AMD EPYC).", "Together these used 10 vCPU-hours."]}}